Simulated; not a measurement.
{"formula": "Y3CuGa3Sn2", "space_group": "P-62m", "property": "optical response and colour of a metal", "method": {"name": "r²SCAN", "program": "dft", "known_error": "In our tests on 21 metals, its reflectance near 633 nm missed the measured one by 4 percentage points in the median, but by 19 to 28 in copper, TiN and AuAl₂, and in an earlier test by 38 in VN."}, "notes": ["The spectrum is that of independent particles, without local fields or spin–orbit coupling. The free electrons' damping isn't calculated, but taken as 0.1 eV. The transitions between bands are smeared by 0.1 eV, and their lifetimes, which would smooth peaks and dips, are left out.", "A reflectance is a flat surface's at normal incidence, and the colour is that of its mirror reflection in daylight. They and ε are means over polarisations. The film is free-standing and has that mean ε, and the sunlight is AM1.5G. The sphere is far smaller than the wavelength, and a value for a range is a mean over photon energy. The dip is the lowest clear local minimum from 390 to 750 nm, and its place is only rough.", "The lowest plasmon is taken as the first energy at which ε₁ rises through zero with an ε₂ under 2, or under 5 if that zero is sharp. The strongest peak of energy loss can lie far higher. Over 8 eV ε₁ often grazes zero, so the plasmon can be many eV wide, and another zero could have counted. Its energy hasn't been tested against measurement."], "structure": {"cell": {"a": 7.325, "c": 4.233}, "sites": [["Y", "3f", 0.3789, 0, 0], ["Cu", "1a", 0, 0, 0], ["Ga", "3g", 0.7768, 0, 0.5], ["Sn", "2d", "1/3", "2/3", 0.5]], "relaxed_in": "r²SCAN", "starting_structure": "a calculated one from the Alexandria database"}, "values": {"unscreened_plasma_energy_of_free_electrons_eV": 3.74, "least_unscreened_plasma_energy_over_polarisations_eV": 3.64, "polarisation_of_plasmon_and_onset": "none, as they are those of the mean ε", "lowest_plasmon_eV": 13.97, "interband_onset_eV": null, "reflectance_percent": {"450 nm": 57, "550 nm": 58, "633 nm": 53, "650 nm": 53}, "permittivity_at_633_nm": {"ε1": 7.8, "ε2": 23}, "dip_in_reflectance": {"wavelength_nm": 660, "reflectance_percent": 53}, "interband_ε2": {"0.5 eV": 25, "0.75 eV": 19, "1 eV": 27, "1.25 eV": 36, "1.5 eV": 35, "2 eV": 24, "3 eV": 16, "5 eV": 6.4}, "colour_CIELAB": {"L*": 80, "a*": -3, "b*": 0, "C*": 3}, "sunlight_absorbed_by_an_opaque_piece_percent": 42, "daylight_through_a_10_nm_film_percent": 15, "width_of_hyperbolic_range_eV": 0.0, "absorption_of_a_small_sphere_in_water_um2_per_um3": {"400 to 700 nm": 12, "700 to 1350 nm": 3.9}, "mean_interband_ε2_from_800_to_2500_nm": 28}, "ground_state": {"method": "r²SCAN", "program": "dft", "energy_above_hull_meV_per_atom": 109, "magnetic_order": "none"}, "notes_on_the_results": {"notes": ["The free electrons' plasma energy is 3.74 eV (3.8 across c and 3.6 along c). The mean ε₁ first rises through zero at 0.69 eV, but with an ε₂ of 23 that is too damped to count as a plasmon. The lowest zero that is sharp, or has little loss, is the plasmon at 13.97 eV.", "Up to 8 eV, the mean ε₂ of the transitions between bands has local peaks of 39 at 1.4 eV and 29 at 2.2 eV. It is already over 1 at 0.3 eV, the lowest energy that is looked at, so no onset is given. A clear window, in which it stays under 1 just above the plasmon, is looked for only where the plasmon lies under 5 eV.", "At 633 nm, by axis, ε is 12 + 26i across c and −1.5 + 18i along c.", "The absorption of a small sphere of it in water has no strong, clear peak between 0.5 and 5 eV, but rises to 82 μm² per μm³ by 5 eV. The sphere's plasmon needs ε₁ near −3.5 and a small ε₂.", "From 2.34 eV to 3.26 eV, ε₁ is negative for one polarisation and positive for another, and that is the widest of several such stretches. But to count as hyperbolic it has to be larger in size than ε₂ in both, and no such range is 0.05 eV wide. Within that stretch it comes nearest at 2.88 eV, where ε is −9.3 + 19i across c and 5.5 + 11i along c."]}, "run_times": {"this_property": ["r²SCAN single point with independent-particle optics (9 atoms, 360 k-points, 132 bands, k·p interpolation between the k-points): 99 s on 4 vCPUs (AMD EPYC)."]}}